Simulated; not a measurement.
{"formula": "K3AcPu2S6", "space_group": "C2/m", "property": "magnetic ordering temperature, exchange couplings and magnons", "method": {"name": "r²SCAN+rVV10 fit to collinear orders' energies, with a classical Monte Carlo", "program": "The DFT code and UppASD 6.0.2", "known_error": "Our tests had too few crystals with such spins to give its error."}, "notes": ["These values belong to the calculated collinear order, which may well not be the real one, and another order would have others.", "The couplings are from the energies of collinear orders, with the relaxed crystal held. 16 runs were made, in cells of up to 24 atoms. The k-meshes have 30 to 63 points.", "The Curie–Weiss temperature is much rougher than an ordering temperature, and can have the wrong sign where couplings compete.", "With the same couplings, quantum spins S would have mean-field and Curie–Weiss temperatures (S + 1)/S times as large as these classical ones.", "The remaining notes are on the crystal's structure and ground state.", "A partly filled 5f shell has several states in r²SCAN, and a calculation can end in one that is up to 0.1 eV per atom above the lowest, with another gap and another ranking of the magnetic orders.", "r²SCAN puts the filled 5f levels of plutonium too high and the empty ones too low, so the real gap may be much wider than r²SCAN's.", "r²SCAN+rVV10 can choose the wrong magnetic order, or give one to a crystal that really has none."], "caution": "Some of these results are doubtful; see the notes after them.", "structure": {"cell": {"a": 7.355, "b": 12.656, "c": 7.653, "beta": 108.7}, "sites": [["K", "2a", 0, 0, 0], ["K", "4g", 0, 0.3349, 0], ["Ac", "2d", 0, 0.5, 0.5], ["Pu", "4h", 0, 0.1667, 0.5], ["S", "4i", 0.2227, 0, 0.7102], ["S", "8j", 0.2439, 0.3258, 0.7102]], "relaxed_in": "r²SCAN+rVV10", "starting_structure": "a calculated one from the Alexandria database"}, "values": {"curie_temperature_K": null}, "ground_state": {"method": "r²SCAN+rVV10", "program": "dft", "energy_above_hull_meV_per_atom": 9, "magnetic_order": "ferromagnetic", "kind_of_order_is_decided_in_this_method": false}, "notes_on_the_results": {"notes": ["Because of the f moments of Pu, none of the figures below is given as a value.", "They are fitted to E = −Σ J e·e over pairs of unit vectors, so a positive J favours parallel spins. There are 7 couplings, out to 8.4 Å, which take in those of longer bonds. Of the couplings, 2 are too small to tell from none, and taken as none. The fit misses the energies by 0.03 meV per spin, where those energies span 5.7 meV per spin. The spins are Pu 5.0 μB, by the orders' net moments. Spin–orbit coupling is left out, and the functional describes the f moments of Pu badly, so what follows may be far from the truth. One of the orders lies 0.18 meV per spin below the calculated order.", "The chief couplings in meV, each with the first atom's number of such neighbours: Pu–Pu +3.79 (1 at 4.22 Å), +0.44 (2 at 4.24 Å), −0.15 (4 at 7.32 Å), −0.60 (2 at 7.35 Å), +0.86 (1 at 8.44 Å).", "All of one atom's couplings add up to: Pu +3.73 meV.", "Cooled in UppASD, the model ends in a spiral or canted state, 1.1 meV per spin below this order. That gain is 36.1% of the cooled state's energy. In that state the Pu–Pu pairs at 4.24 Å that are parallel in this order have a mean cosine of 0.00, and the Pu–Pu pairs at 7.35 Å that are parallel in this order have a mean cosine of −1.00.", "In a classical Monte Carlo (UppASD) the cooled state orders at 6.5 K, against 23 K in mean field. That state isn't the collinear order that was calculated. In one direction its order has next to no stiffness, since its layers or chains are hardly coupled or since couplings cancel, and a lone layer or chain of such spins never quite orders. So the Monte Carlo's figure is only an estimate: the temperature at which the order spreads across the finite sample that was simulated, or across one of its layers. Whether and where the real crystal orders would depend on its anisotropy and on quantum fluctuations, which are left out. The Curie–Weiss temperature is +14 K for these classical spins.", "The remaining notes are on the crystal's structure and ground state.", "The ground state's moments on plutonium are the spins alone, without the orbital moments that spin–orbit coupling brings. The real moments on plutonium, and their order, may be quite different, or they may vanish.", "The magnetic order is undecided, since the lowest states are too close to rank with confidence.", "The gap depends on the order: in r²SCAN+rVV10 and on the same k-points, another state, with opposed spins and no net moment, has a gap that is 0.20 eV wider."]}, "run_times": {"this_property": ["r²SCAN+rVV10 single point, 16 runs (spin-polarised): from 61 s (12 atoms, 63 k-points) to 14 min (24 atoms, 32 k-points) on 16 vCPUs (Intel Xeon), summing to 65 min.", "UppASD, classical Heisenberg Monte Carlo temperature scan with the model's ground state (2 spins and 10 couplings per cell, supercells of some thousands of spins): 96 s on 16 vCPUs (AMD EPYC).", "Together these used 18 vCPU-hours."]}}